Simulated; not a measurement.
{"material": "amorphous SiO₂/largely crystalline HfO₂ with an oxide layer of 75% Ba and 25% Pb", "family": "dipole layers between amorphous silica and largely crystalline hafnia", "design": {"dopant": "Pb", "codopant": "Ba", "share": 75}, "added_cations_1e14_per_cm2": {"Ba": 5.44, "Pb": 1.81}, "method": "Learned potentials made this structure. NEP89 quenched the two films, and PET-MAD relaxed them, and then, with every mass set to 25 u, melted the middle of the stack at 5000 K, held it at 3200 K for 4.5 ps, cooled it to 1400 K in 9 ps and then to 100 K, and relaxed it. r²SCAN at 500 eV (PAW, Γ point, dipole correction) then relaxed it for up to 12 steps, towards 0.12 eV/Å. Atoms tagged 0 stayed where the potentials put them, and those tagged 2 moved as one body. The undoped stacks' and crystalline oxides' values were calculated beforehand in the DFT code, with the same PAW files. A threshold shift is the vacuum step of a blank, which is the same stack with a layer of HfO₂, less this stack's.", "check_against_measurements": "This method missed its check: for six elements, differences between mean shifts were 0.32 V off, where 0.25 was allowed and predicting no change gives 0.44. That supports a large change's direction, and not its size. The other quantities are unchecked. No measured shift was compared for Ba. No measured shift was compared for Pb.", "limits": "There is no silicon channel, gate metal or fixed charge, and the layer was put at the interface by hand. The potentials have no explicit long-range electrostatics. PET-MAD's energies favour large dipoles more than r²SCAN's do, so it probably exaggerates differences between layers. The slab's free faces can set its gap. The melt's height is fixed by an assumed volume for each oxide, which the added thickness mostly repeats.", "note": "This is one small glass. Its step scatters from glass to glass by 0.6 to 1.2 V, depending on the layer, so only the mean of many is a prediction. A state's shares are as the DFT code divides it among the atoms, and another division would give other shares.", "zero_of_the_shifts": "The blank only adds HfO₂ to HfO₂, which should shift nothing, yet its vacuum step lies 0.26 ± 0.05 V from that of the stack with no layer, for an unknown cause. So the zero of these shifts is unsure by about that much, and those from the blank were mostly more negative than the measured ones.", "threshold_shift_of_all_cells_V": {"mean": -1.368, "standard_error": 0.085, "cells": 128, "mean_from_the_stack_with_no_layer": -1.103}, "r2SCAN": {"vacuum_step_hafnia_less_silica_eV": -1.211, "slab_gap_eV": 4.029, "highest_filled_state_shares": {"Si": 0.04, "O": 0.8, "Hf": 0.0, "Ba": 0.02, "Pb": 0.15}, "lowest_empty_state_shares": {"Si": 0.0, "O": 0.45, "Hf": 0.54, "Ba": 0.0, "Pb": 0.01}, "threshold_shift_V": -0.329, "largest_force_left_eV_per_angstrom": 0.117, "dopants": {"Ba": {"effective_coordination_number": 5.36, "oxygen_bond_angstrom": 2.712, "share_of_its_oxygens_on_Si": 0.8, "share_of_its_oxygens_on_Hf": 0.32}, "Pb": {"effective_coordination_number": 3.18, "oxygen_bond_angstrom": 2.315, "share_of_its_oxygens_on_Si": 1.0, "share_of_its_oxygens_on_Hf": 0.0}}, "Si_O_Si_bridges": 40, "oxygens_on_one_Si": 16, "O_O_bonds": 0}, "structure_from_the_learned_potentials": {"cell_angstrom": [10.5, 10.5, 30.0], "elements": "Si O Si O O O O Si Si Si O Si Si O O O O O Si O O O Si Si O O Si O O Si Si O Si O O O O O Si O O Si O O O O O Si Si O O O O Si Si O O O O O O Si Si O O O O Si O Si O O O Hf Hf O Hf Hf O Hf Hf O O O O O O O O O Hf Hf Hf O O O O O O O Hf Hf Hf Hf O O O O Hf O O O Hf O O Hf O O O O O Hf O O O O O Hf O O O O Hf O Hf Hf Hf Hf O O O O O Hf Ba Ba O Pb O O O O Ba Ba O O Ba Ba O Pb", "tags": "1111100100001101100111010101011000010011100001010010110000011100101110112221112112112111112221111212111212121111121222121121221211121111121112211111111111111111", "positions_angstrom": [[6.137, 6.114, 9.561], [7.251, 1.246, 12.294], [5.524, 8.619, 13.421], [2.451, 2.809, 11.707], [7.2, 0.152, 9.897], [4.228, 0.771, 6.041], [3.615, 0.023, 8.395], [0.506, 6.828, 10.089], [8.544, 1.323, 6.157], [1.654, 8.799, 6.661], [7.317, 7.693, 6.138], [6.32, 3.353, 6.193], [9.987, 9.692, 11.277], [8.231, 3.72, 12.437], [10.498, 6.438, 8.582], [6.872, 6.198, 10.948], [10.483, 8.26, 10.722], [3.289, 8.769, 6.492], [4.272, 9.977, 7.01], [8.479, 9.435, 11.884], [1.01, 4.124, 16.977], [5.65, 3.322, 12.902], [1.027, 1.058, 5.872], [5.694, 3.126, 9.187], [3.034, 5.487, 8.058], [4.249, 2.562, 9.714], [7.544, 6.204, 6.781], [0.355, 10.47, 12.378], [8.376, 9.32, 8.021], [2.678, 0.568, 15.475], [6.9, 2.871, 12.016], [3.107, 3.1, 7.167], [0.102, 6.146, 7.002], [7.594, 2.522, 5.608], [7.888, 10.376, 5.741], [0.108, 5.467, 14.965], [9.104, 5.886, 6.474], [1.35, 9.315, 8.203], [2.992, 3.414, 10.338], [9.744, 0.209, 9.987], [10.465, 5.65, 11.037], [2.081, 4.222, 7.702], [1.308, 1.248, 7.478], [0.946, 4.78, 6.695], [2.177, 1.953, 5.094], [3.426, 4.965, 10.649], [8.712, 1.345, 7.801], [7.161, 10.327, 11.506], [7.343, 9.203, 6.741], [6.665, 4.953, 6.2], [2.401, 1.976, 16.144], [1.139, 9.95, 5.614], [5.878, 9.423, 11.959], [3.362, 6.155, 9.521], [8.544, 0.18, 8.925], [5.803, 9.532, 7.133], [6.145, 2.661, 7.671], [0.892, 7.412, 6.353], [7.179, 6.339, 8.359], [6.787, 2.851, 10.355], [1.726, 3.62, 9.217], [0.124, 3.974, 15.543], [2.012, 0.276, 8.589], [4.918, 3.121, 5.356], [2.126, 7.093, 10.008], [10.025, 1.533, 5.512], [1.754, 0.801, 10.034], [5.022, 0.533, 15.103], [5.512, 4.698, 9.09], [3.613, 2.255, 5.867], [4.742, 7.018, 9.508], [3.93, 8.478, 13.524], [2.109, 9.584, 23.057], [9.115, 7.912, 24.187], [0.376, 5.476, 22.579], [9.323, 6.88, 18.703], [9.109, 2.588, 21.975], [8.949, 2.495, 18.056], [9.124, 4.486, 23.085], [3.742, 5.654, 18.434], [5.609, 7.76, 20.448], [7.366, 6.667, 24.315], [7.428, 1.109, 17.959], [7.337, 0.979, 21.774], [5.613, 1.52, 23.762], [2.105, 1.756, 20.023], [7.352, 8.797, 20.81], [5.642, 6.578, 18.762], [7.026, 3.702, 17.963], [5.685, 1.736, 19.947], [3.856, 0.184, 23.594], [7.357, 0.184, 23.606], [5.612, 7.92, 24.181], [5.608, 9.642, 19.218], [3.89, 3.556, 21.55], [0.315, 1.566, 18.104], [2.098, 9.745, 19.326], [3.868, 9.106, 24.897], [3.948, 10.176, 16.089], [9.116, 1.516, 23.778], [0.374, 0.288, 19.837], [2.224, 2.631, 18.101], [3.858, 0.185, 19.872], [3.876, 5.479, 22.577], [3.816, 6.247, 20.558], [2.114, 1.52, 23.759], [7.427, 6.217, 20.6], [2.104, 7.013, 22.381], [7.625, 5.573, 18.565], [3.898, 1.002, 21.756], [9.147, 9.749, 19.334], [6.004, 9.946, 14.455], [2.123, 2.61, 21.957], [5.626, 4.493, 23.074], [2.116, 4.388, 19.197], [0.355, 0.182, 23.604], [5.606, 7.012, 22.375], [3.865, 6.665, 24.318], [9.329, 4.297, 18.895], [0.361, 9.102, 24.906], [9.223, 3.248, 16.119], [7.374, 0.19, 19.858], [7.355, 9.105, 24.906], [0.427, 6.2, 20.646], [2.125, 4.49, 23.076], [0.366, 6.661, 24.324], [7.364, 3.562, 21.542], [7.38, 5.476, 22.577], [0.359, 3.551, 21.565], [7.488, 6.196, 16.764], [1.975, 6.944, 18.569], [5.614, 9.585, 23.045], [5.595, 2.253, 17.922], [3.879, 8.795, 20.84], [0.472, 5.477, 18.753], [9.153, 7.874, 20.455], [5.628, 2.576, 21.961], [2.112, 7.916, 24.186], [4.193, 3.771, 17.818], [0.386, 8.834, 20.88], [0.334, 0.999, 21.759], [9.118, 7.009, 22.379], [9.109, 9.58, 23.06], [2.113, 7.851, 20.44], [10.43, 2.823, 11.097], [1.989, 7.497, 15.356], [9.016, 1.758, 20.024], [10.074, 0.852, 14.433], [5.659, 1.789, 15.864], [6.378, 7.386, 13.935], [1.416, 10.177, 15.103], [3.822, 6.406, 16.619], [3.304, 3.644, 13.916], [3.16, 10.299, 11.733], [0.598, 2.901, 14.356], [3.716, 1.015, 14.148], [5.911, 8.082, 16.574], [7.156, 4.501, 14.999], [3.819, 1.257, 18.169], [8.56, 6.182, 12.302]]}, "structure_after_r2SCAN": {"cell_angstrom": [10.5, 10.5, 30.0], "elements": "Si O Si O O O O Si Si Si O Si Si O O O O O Si O O O Si Si O O Si O O Si Si O Si O O O O O Si O O Si O O O O O Si Si O O O O Si Si O O O O O O Si Si O O O O Si O Si O O O Hf Hf O Hf Hf O Hf Hf O O O O O O O O O Hf Hf Hf O O O O O O O Hf Hf Hf Hf O O O O Hf O O O Hf O O Hf O O O O O Hf O O O O O Hf O O O O Hf O Hf Hf Hf Hf O O O O O Hf Ba Ba O Pb O O O O Ba Ba O O Ba Ba O Pb", "tags": "1111100100001101100111010101011000010011100001010010110000011100101110112221112112112111112221111212111212121111121222121121221211121111121112211111111111111111", "positions_angstrom": [[6.153, 6.101, 9.569], [7.109, 1.108, 12.278], [5.697, 8.31, 13.224], [2.475, 2.782, 11.698], [7.196, 0.123, 9.866], [4.228, 0.771, 6.041], [3.615, 0.023, 8.395], [0.522, 6.76, 10.096], [8.544, 1.323, 6.157], [1.654, 8.799, 6.661], [7.317, 7.693, 6.138], [6.32, 3.353, 6.193], [9.985, 9.62, 11.236], [8.226, 3.532, 12.445], [10.498, 6.438, 8.582], [6.904, 6.181, 10.945], [10.489, 8.2, 10.695], [3.289, 8.769, 6.492], [4.272, 9.977, 7.01], [8.486, 9.383, 11.849], [1.271, 3.656, 16.822], [5.642, 3.233, 12.839], [1.027, 1.058, 5.872], [5.697, 3.109, 9.182], [3.034, 5.487, 8.058], [4.255, 2.547, 9.692], [7.544, 6.204, 6.781], [0.399, 10.331, 12.342], [8.376, 9.32, 8.021], [2.951, 0.153, 15.265], [6.881, 2.744, 11.966], [3.107, 3.1, 7.167], [0.102, 6.146, 7.002], [7.594, 2.522, 5.608], [7.888, 10.376, 5.741], [0.503, 5.035, 14.807], [9.104, 5.886, 6.474], [1.35, 9.315, 8.203], [3.001, 3.385, 10.331], [9.749, 0.177, 9.982], [10.536, 5.574, 11.04], [2.081, 4.222, 7.702], [1.308, 1.248, 7.478], [0.946, 4.78, 6.695], [2.177, 1.953, 5.094], [3.443, 4.933, 10.639], [8.712, 1.345, 7.801], [7.14, 10.215, 11.448], [7.343, 9.203, 6.741], [6.665, 4.953, 6.2], [2.651, 1.542, 15.968], [1.139, 9.95, 5.614], [5.91, 9.2, 11.796], [3.376, 6.127, 9.529], [8.544, 0.18, 8.925], [5.803, 9.532, 7.133], [6.145, 2.661, 7.671], [0.892, 7.412, 6.353], [7.179, 6.339, 8.359], [6.809, 2.784, 10.317], [1.738, 3.6, 9.208], [0.358, 3.558, 15.405], [2.012, 0.276, 8.589], [4.918, 3.121, 5.356], [2.145, 7.073, 10.024], [10.025, 1.533, 5.512], [1.783, 0.761, 10.053], [5.287, 0.174, 14.907], [5.538, 4.683, 9.108], [3.613, 2.255, 5.867], [4.752, 6.998, 9.532], [4.122, 8.088, 13.406], [2.434, 9.083, 22.864], [9.44, 7.412, 23.994], [0.701, 4.975, 22.386], [9.638, 6.413, 18.519], [9.436, 2.093, 21.797], [9.249, 2.04, 17.907], [9.45, 3.986, 22.891], [4.053, 5.174, 18.225], [5.919, 7.27, 20.257], [7.691, 6.167, 24.122], [7.729, 0.646, 17.782], [7.66, 0.482, 21.587], [5.938, 1.02, 23.568], [2.408, 1.259, 19.841], [7.664, 8.312, 20.62], [5.948, 6.106, 18.56], [7.31, 3.244, 17.836], [5.996, 1.241, 19.778], [4.181, -0.316, 23.401], [7.682, -0.316, 23.412], [5.938, 7.42, 23.987], [5.916, 9.156, 19.027], [4.216, 3.061, 21.363], [0.607, 1.083, 17.919], [2.41, 9.252, 19.134], [4.193, 8.606, 24.704], [4.231, 9.794, 15.888], [9.441, 1.016, 23.584], [0.688, -0.204, 19.649], [2.518, 2.155, 17.935], [4.164, -0.309, 19.686], [4.201, 4.978, 22.384], [4.14, 5.758, 20.358], [2.44, 1.02, 23.566], [7.738, 5.736, 20.408], [2.429, 6.513, 22.187], [7.935, 5.116, 18.372], [4.21, 0.508, 21.568], [9.46, 9.267, 19.154], [6.254, 9.578, 14.266], [2.448, 2.114, 21.776], [5.951, 3.992, 22.881], [2.422, 3.909, 19.013], [0.68, -0.318, 23.411], [5.931, 6.512, 22.182], [4.19, 6.165, 24.125], [9.634, 3.838, 18.735], [0.686, 8.602, 24.712], [9.451, 2.886, 15.992], [7.684, -0.298, 19.672], [7.68, 8.605, 24.712], [0.756, 5.717, 20.453], [2.45, 3.99, 22.882], [0.691, 6.161, 24.131], [7.687, 3.066, 21.362], [7.706, 4.976, 22.384], [0.684, 3.057, 21.38], [7.785, 5.743, 16.573], [2.299, 6.464, 18.362], [5.94, 9.085, 22.852], [5.894, 1.78, 17.772], [4.189, 8.306, 20.658], [0.783, 5.004, 18.55], [9.468, 7.395, 20.273], [5.954, 2.079, 21.783], [2.437, 7.415, 23.992], [4.492, 3.292, 17.63], [0.704, 8.352, 20.694], [0.648, 0.503, 21.57], [9.444, 6.509, 22.186], [9.434, 9.079, 22.866], [2.424, 7.356, 20.247], [10.491, 2.751, 11.187], [2.26, 7.079, 15.172], [9.326, 1.275, 19.845], [10.283, 0.435, 14.452], [5.956, 1.397, 15.691], [6.631, 7.116, 13.699], [1.706, 9.75, 14.873], [4.145, 5.894, 16.396], [3.369, 3.394, 13.928], [3.13, 9.884, 11.601], [0.768, 2.458, 14.231], [3.977, 0.652, 13.961], [6.19, 7.639, 16.351], [7.211, 3.925, 14.982], [4.122, 0.786, 17.994], [8.526, 6.044, 12.356]]}, "run_times": ["melt and quench of 2 cells with the learned potential PET-MAD, 64 runs (160 atoms): 2,989 to 5,808 s each on 4 vCPUs (AMD EPYC, Intel Xeon).", "r²SCAN relaxation, 128 runs (160 atoms): 133 to 1,210 s each on 16 vCPUs (AMD EPYC, Intel Xeon).", "HSE06 single point, 4 runs (160 atoms): 426 to 1,100 s each on 16 vCPUs (AMD EPYC, Intel Xeon)."]}